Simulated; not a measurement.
{"formula": "Li2SiO3", "space_group": "Cmc2_1", "property": "relaxed structure and ground state", "method": {"name": "B3LYP", "program": "dft", "in_general": "The crystal is relaxed with density functional theory in a plane-wave PAW code, using B3LYP, a hybrid functional that was fitted to molecules, with a fifth of exact exchange, with spin. DFT starts from a learned potential's guess (PET-MAD or PET-OMat) where that lies near the starting structure, and from the starting structure too where the guess goes far. A few collinear magnetic orders are tried wherever a moment survives, and the relaxation keeps the starting symmetry unless such an order lowers it. All this is at 0 K, for perfectly ordered crystals, without zero-point energy, spin–orbit coupling, a Hubbard U or long-range dispersion forces. Here r²SCAN relaxes each crystal first and searches its magnetic orders. B3LYP then relaxes it again on a coarser k-mesh, and its energy is corrected to the usual mesh by the change that r²SCAN shows between the two. In HSE06, where we tested it, that leaves an error of about 2 meV per atom in an insulator, and up to 20 in a metal. Where both functionals give a crystal no moments and a gap of over 0.15 eV, and r²SCAN shows that the coarser mesh displaces its structure, that is corrected in the same way."}, "structure": {"cell": {"a": 9.384, "b": 5.398, "c": 4.719}, "sites": [["Li", "8b", 0.1759, 0.1533, 0], ["Si", "4a", 0, 0.3285, 0.4885], ["O", "4a", 0, 0.388, 0.8382], ["O", "8b", 0.1448, 0.1901, 0.4071]], "relaxed_in": "B3LYP", "starting_structure": "a measured one from the Crystallography Open Database", "before_relaxation": {"space_group": "Cmc2_1", "cell": {"a": 9.394, "b": 5.404, "c": 4.649}, "sites": [["Li", "8b", 0.1737, 0.1551, 0], ["Si", "4a", 0, 0.3297, 0.4936], ["O", "4a", 0, 0.3857, 0.8485], ["O", "8b", 0.1446, 0.1923, 0.4132]]}}, "values": {"volume_Å3_per_atom": 9.96, "density_g_per_cm3": 2.5, "formation_energy_eV_per_atom": -2.784, "band_gap_eV": 7.49, "least_direct_gap_eV": 7.79, "magnetic_order": "none"}, "measured": ["Measured at 298 K: a = 9.394 Å, b = 5.404 Å and c = 4.649 Å (Arima et al., Journal of the Ceramic Society of Japan, 2023; COD 1572506). The relaxed volume is 1.3% larger. In the measured cell, the relaxed fractional coordinates put every atom within 0.04 Å of its measured place."], "notes_on_the_results": {"notes": ["Relaxed Li₂SiO₃: space group Cmc2_1, 12 atoms in the primitive cell, 9.96 Å³ per atom, 2.50 g/cm³", "Neighbours: Li has 4 O (2 at 1.93, 1 at 1.95 and 1 at 2.22 Å) [LiO₄ tetrahedron, uneven bonds, angles 100 to 120°; 1 more O at 2.82 Å]. Si has 4 O (2 at 1.60, 1 at 1.68 and 1 at 1.69 Å) [SiO₄ tetrahedron, angles 104 to 117°]. O1 has 2 Si at 1.68 and 1.69 Å (126° apart) and 2 Li at 2.22 Å. O2 has 1 Si at 1.60 Å and 3 Li (2 at 1.93 and 1 at 1.95 Å). The shortest Li–Li distance is 2.88 Å, Li–Si 2.99 Å and Si–Si 3.00 Å.", "Formation energy: −2.784 eV per atom, from bcc Li (space group Im-3m), Si (space group Fd-3m) and O₂ molecules.", "Magnetism: no moments.", "r²SCAN had relaxed the crystal to 9.75 Å³ per atom.", "Band gap (B3LYP): 7.49 eV, indirect, from the zone-boundary point k = (0, 0, 0.5) to Γ. The least direct gap is 7.79 eV, at Γ. On this structure r²SCAN's gap is 5.98 eV, and its least direct gap is 6.27 eV. Here k is in the reciprocal axes of the conventional cell."]}, "run_times": {"this_calculation": ["r²SCAN single point, 4 runs (12 atoms): from 3 s (36 k-points) to 43 s (96 k-points, spin-polarised) on 4 vCPUs (AMD EPYC), summing to 71 s.", "r²SCAN relaxation (12 atoms, 96 k-points, 5 steps): 34 s on 4 vCPUs (AMD EPYC).", "B3LYP relaxation (12 atoms, 36 k-points, 6 steps): 1.9 min on 16 vCPUs (AMD EPYC).", "r²SCAN single point with band energies, 2 runs (12 atoms, 96 k-points): 11 s (bands at 21 k-points) and 19 s (bands at 108 k-points) on 4 vCPUs (AMD EPYC).", "B3LYP single point with band energies (12 atoms, 48 k-points, bands at 2 k-points): 12 s on 16 vCPUs (AMD EPYC).", "Together these used 43 vCPU-minutes."]}}